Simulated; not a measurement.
{"formula": "NbRh5", "space_group": "Cmmm", "property": "orbital make-up of the electronic states", "method": {"name": "r²SCAN, with Löwdin's projections of the states", "program": "our DFT code", "known_error": "In our tests on 61 crystals, our DFT code and VASP agreed within 0.05 eV on a centre and 1 point on a share nine times in ten, but another choice of orbitals often changes a share by 10 to 60% of itself, and typically moves a centre by 0.1 eV, or by 0.3 for an early metal's d and 0.7 for a metal's p."}, "notes": ["Our DFT code projects the states on free atoms' orbitals, made orthogonal by Löwdin's method, and our own script averages over energy, so counts and shares are approximate.", "A shell's centre is the mean energy of the middle 80% of its filled states, over all its element's atoms, and its marks are the means around their 10% and 90% points. Its count includes its share of the bonds, so a formally empty shell has one too.", "Energies are from the Fermi level, and states are counted down to −12 eV, or −17 for Nb 4d. A shell may have gaps between its marks, so its centre is a mean and needn't be a level. Weight in a distant band can pull a mark far out, and the centre too.", "Densities of states are of both spins, and are converged to about 5%, except beside narrow peaks and in dips. Those at the Fermi level are averaged over about 0.1 eV, so beside a steep edge they take in its tail.", "The rest of the states lies in shells that aren't named, such as most elements' outer s, or in no orbital, as between the atoms. Most metals' empty p shells aren't projected on, so their neighbours' counts and shares take in part of that weight."], "values": {"filled_shells": {"Nb 4d": {"electrons_per_atom": 4.0, "centre_eV": -3.22, "lower_mark_eV": -5.4, "upper_mark_eV": -0.9}, "Rh 4d": {"electrons_per_atom": 8.2, "centre_eV": -2.92, "lower_mark_eV": -5.1, "upper_mark_eV": -0.7}}, "states_at_the_fermi_level_per_eV_per_atom": 0.73, "mean_states_per_eV_per_atom_in_ranges_from_the_fermi_level": {"−1.5 to 0 eV": 1.24, "−0.3 to 0 eV": 0.87, "0 to 0.3 eV": 0.71, "0 to 1.5 eV": 0.75}, "shares_at_the_fermi_level_percent": {"Rh 4d": 87, "Nb 4d": 5, "the rest": 8}, "states_at_the_fermi_level_per_eV_per_atom_of_its_element": {"Nb 4d": 0.24, "Rh 4d": 0.76}}, "structure": {"cell": {"a": 3.849, "b": 11.506, "c": 3.863}, "sites": [["Nb", "2a", 0, 0, 0], ["Rh", "2c", 0.5, 0, 0.5], ["Rh", "4i", 0, 0.3373, 0], ["Rh", "4j", 0, 0.1683, 0.5]], "relaxed_in": "r²SCAN", "starting_structure": "a calculated one from the Alexandria database"}, "ground_state": {"method": "r²SCAN", "program": "our DFT code", "energy_above_hull_meV_per_atom": 12, "magnetic_order": "none"}, "notes_on_the_results": {"notes": ["Within 1.5 eV of the Fermi level the density of states, per eV and atom and averaged over about 0.1 eV, is highest (1.53) at −1.25 eV. Within 1.5 eV of the Fermi level it is lowest (0.54) at +1.40 eV."]}, "run_times": {"this_property": ["Our DFT code, r²SCAN single point with density of states (6 atoms, 900 k-points, 5,508-point k-mesh for the density of states): 21 s on 16 vCPUs (AMD EPYC)."]}}